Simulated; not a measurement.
{"formula": "BaGa2Te4", "space_group": "I422", "property": "band gap under pressure", "method": {"name": "r²SCAN+rVV10, from cells of slightly less and more volume with the shape and atoms relaxed, at 0 K", "program": "dft", "known_error": "In our tests of r²SCAN on nine mostly stiff crystals without moments, the gap's dE/d ln V was on average 1.0 eV from the measured one and its dE/dP 7 meV per GPa, though a soft crystal's error per GPa can be many times that."}, "notes": ["The slopes leave out spin–orbit coupling, which can change them.", "The remaining notes are on the crystal's structure and ground state.", "Without spin–orbit coupling, a narrow gap in r²SCAN+rVV10 of a compound of Sb, Te, Hg or Tl can be too wide as well as too narrow.", "With spin–orbit coupling a gap in r²SCAN+rVV10 is usually too narrow, so it needn't be nearer the real one than the gap without."], "caution": "The crystal's structure or ground state is in some doubt; see the notes after the results.", "values": {"gap_slope_with_pressure_meV_per_GPa": -121, "gap_slope_with_log_volume_eV": 3.19, "least_direct_gap_slope_with_log_volume_eV": 1.11, "hydrostatic_bulk_modulus_GPa": 26.4}, "structure": {"cell": {"a": 8.509, "c": 6.719}, "sites": [["Ba", "2a", 0, 0, 0], ["Ga", "4c", 0, 0.5, 0], ["Te", "8j", 0.1691, 0.6691, 0.25]], "relaxed_in": "r²SCAN+rVV10", "starting_structure": "a calculated one from the Materials Project"}, "ground_state": {"method": "r²SCAN+rVV10", "program": "dft", "energy_above_hull_meV_per_atom": 7, "band_gap_eV": 0.76, "band_gap_with_spin_orbit_eV": 0.53, "magnetic_order": "none"}, "notes_on_the_results": {"notes": ["With 2% less and more volume (steps of 0.02 in ln V), and the shape and atoms relaxed, the pressure changes by +0.55 and −0.51 GPa, which is a bulk modulus of 26.4 GPa. Each 1% of volume changes a by 0.40% and c by 0.21%.", "The r²SCAN+rVV10 gap changes by −65 meV when squeezed and by +62 meV when stretched, so dE/d ln V is 3.19 eV and dE/dP is −120.8 meV per GPa.", "The least direct gap changes by −22 meV when squeezed and by +22 meV when stretched, so its dE/d ln V is 1.11 eV and its dE/dP is −41.8 meV per GPa.", "The remaining notes are on the crystal's structure and ground state.", "The crystal lies 7 meV per atom above another structure of this formula, one built by analogy with a form of BaAl₂Te₄, in space group P4/nbm."]}, "run_times": {"this_property": ["r²SCAN+rVV10 relaxation in a fixed cell, 5 runs (7 atoms, 192 k-points): from 6 s to 23 s (both of those: 3 steps) on 16 vCPUs, summing to 57 s.", "r²SCAN+rVV10 single point with band energies, 3 runs (7 atoms, 96 k-points, bands at 25 k-points): 12 s each on 4 vCPUs (AMD EPYC), summing to 36 s.", "Together these used 18 vCPU-minutes."]}}